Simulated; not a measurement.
{"formula": "Ba2ZnSi2O7", "space_group": "C2/c", "property": "relaxed structure and ground state", "method": {"name": "HSEsol", "program": "dft", "in_general": "The crystal is relaxed with density functional theory in a plane-wave PAW code, using HSEsol, a hybrid of PBEsol with a quarter of exact exchange at short range, with spin. DFT starts from a learned potential's guess (PET-MAD or PET-OMat) where that lies near the starting structure, and from the starting structure too where the guess goes far. A few collinear magnetic orders are tried wherever a moment survives, and the relaxation keeps the starting symmetry unless such an order lowers it. All this is at 0 K, for perfectly ordered crystals, without zero-point energy, spin–orbit coupling, a Hubbard U or long-range dispersion forces. Here r²SCAN relaxes each crystal first and searches its magnetic orders. HSEsol then relaxes it again on a coarser k-mesh, and its energy is corrected to the usual mesh by the change that r²SCAN shows between the two. In HSE06, where we tested it, that leaves an error of about 2 meV per atom in an insulator, and up to 20 in a metal. Where both functionals give a crystal no moments and a gap of over 0.15 eV, and r²SCAN shows that the coarser mesh displaces its structure, that is corrected in the same way.", "caveats": ["HSEsol keeps HSE06's screening length, which HSE06's authors chose partly by its agreement with 13 solids' measured band gaps, and this crystal may have been among them."]}, "values": {"volume_Å3_per_atom": 14.51, "density_g_per_cm3": 4.84, "formation_energy_eV_per_atom": -2.943, "band_gap_eV": 5.93, "least_direct_gap_eV": 6.07, "magnetic_order": "none"}, "structure": {"cell": {"a": 8.373, "b": 10.634, "c": 8.385, "beta": 111.08}, "sites": [["Ba", "8f", 0.2264, 0.0419, 0.4742], ["Zn", "4e", 0, 0.7416, 0.25], ["Si", "8f", 0.1141, 0.282, 0.137], ["O", "4e", 0, 0.3343, 0.25], ["O", "8f", 0.0286, 0.3533, 0.955], ["O", "8f", 0.1089, 0.1318, 0.1323], ["O", "8f", 0.1985, 0.1565, 0.7651]], "relaxed_in": "HSEsol", "starting_structure": "a measured one from the Crystallography Open Database", "before_relaxation": {"space_group": "C2/c", "cell": {"a": 8.434, "b": 10.722, "c": 8.436, "beta": 111.3}, "sites": [["Ba", "8f", 0.226, 0.0427, 0.4738], ["Zn", "4e", 0, 0.7414, 0.25], ["Si", "8f", 0.114, 0.2821, 0.137], ["O", "4e", 0, 0.3332, 0.25], ["O", "8f", 0.0284, 0.3528, 0.9561], ["O", "8f", 0.1099, 0.1327, 0.1321], ["O", "8f", 0.1998, 0.1569, 0.7656]]}}, "measured": ["Measured at an unlisted temperature: a = 8.434 Å, b = 10.722 Å, c = 8.436 Å and β = 111.30° (Kaiser and Jeitschko, Zeitschrift für Kristallographie - New Crystal Structures 217, 25, 2002; COD 8100589). The relaxed volume is 2.0% smaller. In the measured cell, the relaxed fractional coordinates put every atom within 0.02 Å of its measured place."], "notes_on_the_results": {"notes": ["Relaxed Ba₂ZnSi₂O₇: space group C2/c, 24 atoms in the primitive cell, 14.51 Å³ per atom, 4.84 g/cm³", "Neighbours: Ba has 8 O at 2.66 to 2.92 Å. Zn has 4 O (2 at 1.93 and 2 at 1.95 Å) [ZnO₄ tetrahedron, angles 100 to 117°]. Si has 4 O (1 at 1.60, 2 at 1.62 and 1 at 1.66 Å) [SiO₄ tetrahedron, angles 103 to 116°]. O1 has 2 Si at 1.66 Å (141° apart) and 2 Ba at 2.92 Å. O2 and O4 have 1 Si at 1.62 Å, 1 Zn at 1.93 to 1.95 Å (Si–O–Zn 117 to 118°) and 2 Ba at 2.70 to 2.82 Å. O3 has 1 Si at 1.60 Å and 3 Ba (1 at 2.66, 1 at 2.79 and 1 at 2.84 Å). The shortest Zn–Si distance is 3.05 Å, Si–Si 3.14 Å, Ba–Si 3.35 Å and Ba–Zn 3.84 Å.", "Formation energy: −2.943 eV per atom, from bcc Ba (space group Im-3m), hcp Zn (space group P6_3/mmc), Si (space group Fd-3m) and O₂ molecules.", "Magnetism: no moments.", "r²SCAN had relaxed the crystal to 14.89 Å³ per atom.", "Band gap (HSEsol): 5.93 eV, indirect, from the zone-boundary point k = (0, 1, 0) to Γ. The least direct gap is 6.07 eV, at Γ. On this structure r²SCAN's gap is 4.90 eV, and its least direct gap is 5.03 eV. Here k is in the reciprocal axes of the conventional cell."]}, "run_times": {"this_calculation": ["The learned potential PET-MAD, first guess at the structure, which DFT may not use (24 atoms): 10 s on 4 vCPUs (Intel Xeon).", "r²SCAN single point, 3 runs (24 atoms): from 7 s (30 k-points, spin-polarised) to 20 s (120 k-points) on 16 vCPUs, summing to 42 s.", "r²SCAN single point (24 atoms, 12 k-points): 6 s on 4 vCPUs (AMD EPYC).", "r²SCAN relaxation (24 atoms, 30 k-points, 5 steps): 10 s on 16 vCPUs (AMD EPYC).", "HSEsol relaxation (24 atoms, 12 k-points, 7 steps): 3.2 min on 16 vCPUs (AMD EPYC).", "r²SCAN single point with band energies (24 atoms, 30 k-points, bands at 76 k-points): 11 s on 16 vCPUs (AMD EPYC).", "r²SCAN single point with band energies (24 atoms, 30 k-points, bands at 10 k-points): 11 s on 4 vCPUs (AMD EPYC).", "HSEsol single point with band energies (24 atoms, 18 k-points, bands at 1 k-point): 46 s on 16 vCPUs (AMD EPYC).", "Together these used 82 vCPU-minutes."]}}